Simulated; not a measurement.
{"formula": "Sc5Ir6Al", "space_group": "Immm", "property": "relaxed structure and formation energy", "method": {"name": "r²SCAN", "program": "our DFT code", "known_error": "On alloys and other crystals with few anions or none in our tests, it missed measured formation enthalpies by 0.05 eV per atom and volumes by 1.5% on average. Its competing phases and elements may have used any of our builds. Put on one zero, their energies agreed within 0.13 meV per atom in nine of ten, but about one magnetic run in fifty ended in another state."}, "notes": ["A learned potential took the relaxation's first steps, and DFT finished it. No distortion of lower symmetry was looked for, except any that an order of spins or orbitals brings, so the crystal may be unstable against one.", "The values with spin–orbit coupling rest on a further run, with no atom moved. All the others leave it out. In our tests on six compounds, our DFT code and VASP differed by 0.01 eV per atom on average in the coupling's effect on the formation energy.", "The hull is built from a list of measured and predicted phases of these elements, in the same method. Most of those were relaxed by a learned potential and then loosely by DFT, which in a few left the potential's cell as it was.", "In our tests the cohesive energies of 22 transition metals missed by 0.4 eV per atom on average, and a compound carries its elements' errors in proportion.", "The states at the Fermi level are averaged over about 0.1 eV.", "A label such as Sc1 counts that element's sites, in the structure's order.", "The formation energy is relative to hcp Sc (ferromagnetic in r²SCAN, unlike the real metal; the moments lower that metal by about 40 meV per Sc atom), fcc Ir and fcc Al.", "Our list of phases has no other structure of this formula, so none was compared."], "structure": {"cell": {"a": 4.49, "b": 6.352, "c": 13.474}, "sites": [["Sc", "2a", 0, 0, 0], ["Sc", "4i", 0, 0, 0.3359], ["Sc", "4j", 0.5, 0, 0.1669], ["Ir", "4h", 0, 0.2445, 0.5], ["Ir", "8l", 0, 0.2534, 0.1643], ["Al", "2d", 0.5, 0, 0.5]], "relaxed_in": "r²SCAN", "before_relaxation": {"source": "a calculated one from the Alexandria database", "space_group": "Immm", "cell": {"a": 4.525, "b": 6.351, "c": 13.594}, "sites": [["Sc", "2a", 0, 0, 0], ["Sc", "4i", 0, 0, 0.3357], ["Sc", "4j", 0.5, 0, 0.1669], ["Ir", "4h", 0, 0.2449, 0.5], ["Ir", "8l", 0, 0.2532, 0.1643], ["Al", "2d", 0.5, 0, 0.5]]}}, "values": {"formation_energy_eV_per_atom": -1.096, "energy_above_hull_meV_per_atom": 17, "cohesive_energy_eV_per_atom": 6.64, "band_gap_eV": 0.0, "states_at_fermi_level_per_eV_per_atom": 0.1, "unenhanced_sommerfeld_coefficient_mJ_per_K2_per_mol_of_atoms": 0.25, "density_g_per_cm3": 12.14, "volume_Å3_per_atom": 16.01, "magnetic_order": "none", "formation_energy_with_spin_orbit_eV_per_atom": -1.076, "band_gap_with_spin_orbit_eV": 0.0, "states_at_fermi_level_with_spin_orbit_per_eV_per_atom": 0.08, "dimensions_of_bonding": 3, "is_polar": false, "nearest_neighbours_Å": {"Sc–Ir": 2.7, "Ir–Al": 2.71}, "neighbours": {"Sc1": "8 Ir (4 at 2.74 and 4 at 2.77 Å), 2 Al at 3.18 Å and 4 Sc at 3.18 Å", "Sc2": "8 Ir (2 at 2.70, 4 at 2.74 and 2 at 2.82 Å), 2 Al at 3.15 Å and 4 Sc (2 at 3.18 and 2 at 3.20 Å)", "Sc3": "8 Ir (6 at 2.76 and 2 at 2.77 Å) and 6 Sc (4 at 3.18 and 2 at 3.20 Å)", "Ir1": "6 Sc (2 at 2.70 and 4 at 2.77 Å), 2 Al at 2.73 Å and 6 Ir (1 at 3.11, 4 at 3.15 and 1 at 3.25 Å)", "Ir2": "1 Al at 2.71 Å, 7 Sc (3 at 2.74, 3 at 2.76 and 1 at 2.82 Å) and 6 Ir (1 at 3.13, 2 at 3.15 and 3 at 3.22 Å)", "Al": "8 Ir (4 at 2.71 and 4 at 2.73 Å) and 6 Sc (4 at 3.15 and 2 at 3.18 Å)"}, "lowest_mixture_of_other_formulas": [{"formula": "ScIr", "space_group": "Pm-3m", "share_of_atoms": 0.667, "formation_energy_eV_per_atom": -1.122, "structure_is_from": "the Materials Project"}, {"formula": "ScIr2Al", "space_group": "Fm-3m", "share_of_atoms": 0.333, "formation_energy_eV_per_atom": -1.095, "structure_is_from": "the Materials Project"}], "energy_above_that_mixture_meV_per_atom": 17}, "notes_on_the_results": {"notes": ["The relaxed crystal is itself among the listed phases, one from Alexandria.", "No lower state came from starting with parallel spins.", "It has no gap, as the valence and conduction bands overlap, by at least 0.34 eV.", "With spin–orbit coupling it has no gap, as the valence and conduction bands overlap by at least 0.18 eV. Without it there is none, as they overlap by at least 0.34 eV. The two overlaps come from different k-points, so a change in them needn't all be the coupling's."]}, "run_times": {"relaxation_and_ground_state": ["The learned potential PET-MAD, first guess at the structure, which DFT may not use (12 atoms): 9 s on 4 vCPUs (AMD EPYC).", "Our DFT code, r²SCAN single point, 4 runs (12 atoms): from 11 s (200 k-points, light settings) to 26 s (200 k-points, spin-polarised, light settings) on 4 vCPUs (AMD EPYC), summing to 80 s.", "Our DFT code, r²SCAN single point (12 atoms, 480 k-points): 11 s on 16 vCPUs (AMD EPYC).", "Our DFT code, r²SCAN relaxation, 2 runs (12 atoms, 4 steps): 11 s (192 k-points) and 17 s (480 k-points) on 16 vCPUs (AMD EPYC).", "Our DFT code, r²SCAN single point with band energies, 3 runs (12 atoms, 240 k-points): from 9 s (bands at 61 k-points) to 27 s (bands at 641 k-points) on 16 vCPUs (AMD EPYC), summing to 50 s.", "Our DFT code, r²SCAN single point with band energies (12 atoms, 240 k-points, bands at 31 k-points): 23 s on 4 vCPUs (AMD EPYC).", "Our DFT code, r²SCAN single point with density of states (12 atoms, 135 k-points, 1,080-point k-mesh for the density of states): 11 s on 16 vCPUs (AMD EPYC).", "Our DFT code, r²SCAN+SOC single point with density of states (12 atoms, 135 k-points, 1,080-point k-mesh for the density of states): 2.5 min on 16 vCPUs (AMD EPYC).", "Our DFT code, r²SCAN+SOC single point with band energies (12 atoms, 135 k-points, bands at 13 k-points): 18 s on 16 vCPUs (AMD EPYC).", "Together these used 79 vCPU-minutes."]}}